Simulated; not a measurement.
{"formula": "ZnSO4", "space_group": "Pnma", "property": "band gap", "method": {"name": "HSE06, without phonons or spin–orbit coupling, but for the values that name the coupling", "program": "dft"}, "notes": ["Coordinates of k are in the reciprocal axes of the conventional cell."], "values": {"band_gap_eV": 6.24, "gap_type": "indirect", "valence_top_at": "zone-boundary point k = (0, 0, 0.5)", "conduction_bottom_at": "Γ", "least_direct_gap_eV": 6.32, "least_direct_gap_at": "Γ", "band_gap_with_spin_orbit_eV": 6.24}, "structure": {"cell": {"a": 8.615, "b": 6.677, "c": 4.763}, "sites": [["Zn", "4a", 0, 0, 0], ["S", "4c", 0.1785, 0.25, 0.4709], ["O", "4c", 0.1261, 0.25, 0.7676], ["O", "4c", 0.353, 0.25, 0.453], ["O", "8d", 0.125, 0.0663, 0.3332]], "relaxed_in": "r²SCAN", "starting_structure": "a measured one from the Crystallography Open Database"}, "ground_state": {"method": "r²SCAN", "program": "dft", "energy_above_hull_meV_per_atom": 0, "band_gap_eV": 4.84, "magnetic_order": "none"}, "notes_on_the_results": {"notes": ["Spin–orbit coupling doesn't change the gap in r²SCAN on this structure, and so is taken not to change HSE06's."], "on_the_method": {"known_error": "In our tests on 19 crystals other than halides to which it gave over 6 eV, HSE06 missed the measured gap, mostly an edge of absorption, by 0.65 eV on average, and was usually too narrow."}}, "run_times": {"this_property": ["HSE06 single point (24 atoms, 24 k-points): 22 s on 16 vCPUs (AMD EPYC).", "r²SCAN+SOC single point with band energies (24 atoms, 36 k-points, with a search for the band edges): 8.7 min on 16 vCPUs (AMD EPYC).", "Together these used 2.4 vCPU-hours.", "Of these, the runs added for a study of the band edges with spin–orbit coupling used 2.3 vCPU-hours."]}}